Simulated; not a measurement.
{"formula": "Cs2AuHCl6", "space_group": "I4/mmm", "property": "Mössbauer parameters", "of": {"nucleus": "197Au"}, "method": {"name": "r²SCAN+rVV10", "program": "dft", "known_error": "Those of linear gold(I) were 11 to 38% too small, and those of square-planar gold(III) up to 1.9 mm/s off, most of all where the measured one is near zero."}, "notes": ["Spin–orbit coupling is left out, which can move the gradients at and beside Au. In our tests it moved some heavy elements' by next to nothing, and Bi's in Bi₂Se₃ by over half.", "The remaining notes are on the crystal's structure and ground state.", "In our tests on compounds of Rh, Ir, Pd, Pt or Au with oxygen or a halogen, the gap in r²SCAN+rVV10 was typically 30 to 50% narrower than HSE06's, which may itself be too wide."], "values": {"sites": {"Au": {"isomer_shift_mm_per_s": null, "quadrupole_splitting_mm_per_s": -0.16, "Vzz_1e21_V_per_m2": -1.48, "asymmetry": 0, "Vzz_axis": "along c"}}}, "structure": {"cell": {"a": 7.546, "c": 9.658}, "sites": [["Cs", "4d", 0, 0.5, 0.25], ["Au", "2a", 0, 0, 0], ["H", "2b", 0, 0, 0.5], ["Cl", "4e", 0, 0, 0.3378], ["Cl", "8h", 0.2157, 0.2157, 0]], "relaxed_in": "r²SCAN+rVV10", "starting_structure": "a calculated one, made by putting other elements into a structure from the Materials Project or the Crystallography Open Database and relaxing it with the learned potential PET-OMat"}, "ground_state": {"method": "r²SCAN+rVV10", "program": "dft", "energy_above_hull_meV_per_atom": 0, "magnetic_order": "none"}, "notes_on_the_results": {"notes": ["The parameters are for atoms at rest. Velocities are for the γ ray of 77.3 keV. The splitting has the sign of eQVzz, for the ground level's tabulated quadrupole moment Q of +547 mb (Stone, IAEA, INDC(NDS)-0833, 2021).", "At Au the isomer shift comes out as +0.44 mm/s.", "By Löwdin's projections in the DFT code, Au's d orbitals hold 9.25 electrons, and dxy + dx²−y² − (dxz + dyz)/2 − dz² is −0.59, with z along the axis of Vzz. These counts move charge from anions to cations, so they compare only between sites with like neighbours, and to about 0.03 electron. A positive imbalance makes Vzz more positive, but uneven p orbitals, which aren't counted, often outweigh it.", "The isomer shift is against a source in Pt, from the density at the nucleus by a straight line that is fitted to the measured shifts of 12 sites. It misses those by nearly a fifth of their range, so the shift isn't given as a value."]}, "run_times": {"this_property": ["r²SCAN+rVV10 single point with electric field gradients (10 atoms, 144 k-points): 24 s on 4 vCPUs (Intel Xeon).", "r²SCAN+rVV10 single point (10 atoms, 144 k-points): 19 s on 4 vCPUs (Intel Xeon).", "Together these used 2.9 vCPU-minutes."]}}